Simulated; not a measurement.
{"formula": "La6Ga11TaO28", "space_group": "C2", "property": "effective masses", "method": {"name": "r²SCAN without spin–orbit coupling or phonons, as the bare bands' conductivity masses, averaged over each edge's carriers at 300 K", "program": "The DFT code and BoltzTraP2 26.3.1", "known_error": "We have no test on bands as narrow as its holes', whose masses depend strongly on the functional, and whose real carriers often hop as small polarons, while in our tests the electrons' masses of 12 semiconductors were 8% off HSE06's."}, "notes": ["A carrier's mass is the harmonic mean over directions.", "The distance to the next band is the least at one k-point, among the states within 0.1 eV of the edge.", "Spin–orbit coupling on its heavy atoms can change the masses markedly.", "The calculated cell is nearly 2 copies of a smaller one. That folds the bands, so the next band can be the same one, brought from another wavevector.", "The remaining notes are on the crystal's structure and ground state.", "In a wide-gap oxide of Ti, V, Nb, Ta, Mo or W, the gap in r²SCAN is typically 0 to 15% below the measured edge of absorption, by our tests."], "structure": {"cell": {"a": 17.597, "b": 8.241, "c": 10.247, "beta": 125.65}, "sites": [["La", "2a", 0, 0, 0], ["La", "2b", 0, 0.9848, 0.5], ["La", "4c", 0.21, 0.6292, 0.2107], ["La", "4c", 0.2143, 0.6295, 0.714], ["Ga", "2a", 0, 0.4182, 0], ["Ga", "4c", 0.0039, 0.6563, 0.763], ["Ga", "4c", 0.1187, 0.2953, 0.8743], ["Ga", "4c", 0.1218, 0.3004, 0.3654], ["Ga", "4c", 0.1643, 0.9196, 0.4298], ["Ga", "4c", 0.1687, 0.9154, 0.9347], ["Ta", "2b", 0, 0.4162, 0.5], ["O", "4c", 0.0364, 0.2375, 0.158], ["O", "4c", 0.0418, 0.237, 0.6573], ["O", "4c", 0.0683, 0.5702, 0.6837], ["O", "4c", 0.0696, 0.8007, 0.4119], ["O", "4c", 0.0731, 0.5611, 0.1949], ["O", "4c", 0.0771, 0.8003, 0.9297], ["O", "4c", 0.1104, 0.444, 0.4947], ["O", "4c", 0.1073, 0.4555, 0.9843], ["O", "4c", 0.1541, 0.1189, 0.5002], ["O", "4c", 0.1552, 0.1135, 0.0042], ["O", "4c", 0.1655, 0.9138, 0.7555], ["O", "4c", 0.1683, 0.9206, 0.2581], ["O", "4c", 0.2255, 0.3364, 0.879], ["O", "4c", 0.2311, 0.3372, 0.3817]], "relaxed_in": "r²SCAN", "starting_structure": "a calculated one from the Materials Project"}, "values": {"electron_mass_mₑ": 0.54, "electron_masses_by_direction_mₑ": {"along c": 0.43, "along b": 0.6, "normal to the bc plane": 0.62}, "electron_density_of_states_mass_mₑ": 0.52, "effective_density_of_conduction_states_at_300_K_per_cm3": 9.4e+18, "distance_to_the_next_conduction_band_eV": 0.51, "hole_mass_mₑ": 11, "hole_masses_by_direction_mₑ": {"along b": 5.7, "at 13° from the normal to the ab plane": 15, "at 13° from a": 35}, "hole_density_of_states_mass_mₑ": 10, "effective_density_of_valence_states_at_300_K_per_cm3": 8.3e+20, "distance_to_the_next_valence_band_eV": 0.0}, "ground_state": {"method": "r²SCAN", "program": "dft", "energy_above_hull_meV_per_atom": 2, "magnetic_order": "none"}, "run_times": {"this_property": ["r²SCAN single point with band energies, 6 runs (46 atoms, 24 k-points): from 15 s (bands at 1 k-point) to 4.7 min (bands at 320 k-points) on 16 vCPUs (AMD EPYC), summing to 14 min.", "BoltzTraP2, band interpolation and Boltzmann transport (46 atoms, 12 bands, 273 irreducible k-points): 7 s on 4 vCPUs (AMD EPYC).", "Together these used 3.7 vCPU-hours."]}}